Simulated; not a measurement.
{"fragment": "CH3C(O)CC(CH3)O", "formula": "C5H6O2", "face": "RhAl(110)", "about": "Part of a network of reactions for the thermal atomic layer deposition of RhAl on itself. The slab was cut from the crystal at rev-vdW-DF2's lattice (a = 2.990 Å), and is 6.4 Å thick, with its lowest 50% of atoms held and Al and Rh outermost. In rev-vdW-DF2 it had the lowest surface energy of 8 endings of 5 low-index faces that aren't polar, each in its smallest cell, at chemical potentials midway between those of the film's equilibria with its two neighbouring solids. In rev-vdW-DF2's tests of this slab with Cl, CO and an adatom, a finer k-mesh than the energies' moved an energy of adsorption by up to 0.04 eV (2.3%), a wider cell (where the site was the same) by 0.009 eV (0.5%), and more held layers by 0.06 eV (3.7%), where the percentages are of those energies' mean size.", "method": "Plane-wave PAW DFT. rev-vdW-DF2 made the structures and vibrations, from starts that learned potentials proposed, and r²SCAN+rVV10, optB88-vdW and RPBE are single points on those structures. optB88-vdW is close kin to rev-vdW-DF2, so their agreement shows little, and RPBE has no dispersion, so it binds large fragments too weakly. A star marks what is adsorbed. Each fragment is alone in its cell on a clean face, where a film that grows is crowded and rough. Energies are electronic, with no zero-point energy unless they say so. The slab is Al32Rh32, with its lowest 32 atoms held, in a cell of 1.01 nm² by 25 Å, with a dipole correction. Its k-mesh is 2×2 shifted for structures and 3×3 for energies, which are extrapolated from a Gaussian smearing of 0.2 eV. Each energy had a search for lower electronic states. rev-vdW-DF2's also tested for a magnet, and the other methods have spin only where it found one. Free molecules and solids were relaxed in rev-vdW-DF2 too, in cells and meshes of their own, and each method has one cutoff for them and the slab. Atoms count as bonded within 1.22 times the sum of their covalent radii plus 0.1 Å, and hollows of different stacking aren't told apart. Wavenumbers are with the slab held still, so by the reduced mass the stretch of a bond to one of its atoms is too low, by up to about half where that atom is much the lighter.", "search": "The learned potential PET-MAD relaxed 112 starts, which were made by docking it at random sites. It then tried 96 changes to the lowest. Another learned potential relaxed 144 more starts. DFT relaxed 5 of the proposed structures.", "known_errors": ["Against 9 binding energies of H, O and small molecules on Ru, Rh and Ir, derived from measurements, the mean absolute error was 0.33 eV (29% of the mean size) in rev-vdW-DF2, 0.49 (43%) in r²SCAN+rVV10, 0.33 (29%) in optB88-vdW and 0.29 (25%) in RPBE. In rev-vdW-DF2, all of them were too strong. RPBE's error is mostly that of NH₃ and two alkanes, which it binds too weakly or not at all. In rev-vdW-DF2, 7 differences between them of over 0.2 eV (0.61 on average) were 25% off, and 100% had the right sign. So rev-vdW-DF2 missed our pass mark (0.2 eV and 25%, with differences under 50% off and 85% right in sign). Trends between faces are barely tested. No measured case had a halogen, a precursor or a large ligand, or was on Mo or a compound.", "A random 75 early fragments were searched again, about three times as hard and from another seed. In rev-vdW-DF2 that found a state over 0.1 eV lower (3% of a mean formation energy) in 6 of them, by at most 0.8 eV. The larger ones among them had had about 50 to 65 starts on PET-MAD, where later ones have 112."], "formation_energy_eV": {"reaction": "5 CH4(g) + 2 H2O(g) → CH3C(O)CC(CH3)O* + 9 H2(g)", "rev-vdW-DF2": 4.33, "r²SCAN+rVV10": 4.92, "optB88-vdW": 4.14, "RPBE": 6.39, "range": "2.25 eV, 46% of their mean size (0.78 eV without RPBE)", "signs": "agree"}, "in_rev-vdW-DF2": {"bonded": "O to 1 Al (×2); C to 2 Rh", "bonds_to_the_slab_Å": {"O6–Al(s)": [1.86], "C7–Rh(s)": [2.25, 2.25], "O13–Al(s)": [1.86]}, "own_bonds_Å": {"C1–C5": 1.5, "C5–O6": 1.3, "C5–C7": 1.42, "C7–C8": 1.42, "C8–C9": 1.5, "C8–O13": 1.3}, "bader_charge_e": -1.27, "bader_charges_e": {"C1": 0.02, "C5": 0.71, "O6": -1.31, "C7": -0.29, "C8": 0.71, "C9": 0.02, "O13": -1.31}, "work_function_eV": {"clean": 5.05, "with_it": 4.15}, "d_band_centre_of_the_bonded_atoms_when_clean_eV": -1.61, "largest_move_of_a_slab_atom_Å": 0.18, "poses_and_their_eV_above_it_on_the_structures_mesh": [["O to 1 Al (×2); C to 1 Rh", -0.06], ["O to 1 Al (×2); C to 2 Rh", 0.0], ["O to 1 Al; C to 1 Al and 1 Rh; C to 1 Rh; O to 1 Al and 1 Rh", 0.19], ["O to 1 Rh; C to 1 Al and 1 Rh; O to 1 Al", 0.24]], "structure_Å": "C1 0.00 0.00 3.72; H2 -0.09 -1.09 3.62; H3 0.78 0.19 4.47; H4 -0.96 0.41 4.05; C5 0.45 0.56 2.40; O6 1.53 0.03 1.92; C7 -0.27 1.56 1.68; C8 -0.99 2.56 2.40; C9 -0.54 3.12 3.72; H10 -1.32 2.93 4.47; H11 -0.45 4.21 3.62; H12 0.41 2.71 4.05; O13 -2.07 3.09 1.92; Al(s) 1.61 0.29 0.07; Rh(s) 0.57 2.69 -0.08; Rh(s) -1.11 0.43 -0.08; Al(s) -2.15 2.83 0.07"}, "run_times": ["a search for a fragment's poses with the learned potential PET-MAD (77 atoms): 508 s on 16 vCPUs (Intel Xeon).", "relaxations with a learned potential, and not DFT (77 atoms): 32 s on one shared H100.", "rev-vdW-DF2 relaxation of a slab, 6 runs (64 to 77 atoms): 21 to 129 s each on 16 vCPUs (AMD EPYC, Intel Xeon).", "rev-vdW-DF2 single point on a slab, with a search for lower electronic states, 4 runs (64 to 77 atoms): 12 to 728 s each on 16 vCPUs (AMD EPYC, Intel Xeon).", "r²SCAN+rVV10 single point on a slab, with a search for lower electronic states, 2 runs (64 to 77 atoms): 72 to 255 s each on 16 vCPUs (AMD EPYC, Intel Xeon).", "optB88-vdW single point on a slab, with a search for lower electronic states, 2 runs (64 to 77 atoms): 21 to 40 s each on 16 vCPUs (AMD EPYC).", "RPBE single point on a slab, with a search for lower electronic states, 2 runs (64 to 77 atoms): 18 to 30 s each on 16 vCPUs (AMD EPYC).", "rev-vdW-DF2 force constants of an adsorbate by finite differences in the DFT code, 3 runs (77 atoms): 317 to 398 s each on 16 vCPUs (AMD EPYC, Intel Xeon)."]}